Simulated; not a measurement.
{"formula": "PbSnTe2", "space_group": "R3m", "property": "electronic permittivity and Born charges", "method": {"name": "HSE06 perturbation theory, with the ions held, on the structure from r²SCAN+rVV10", "program": "dft", "known_error": "In our tests of HSE06 on 19 crystals without moments, the electronic permittivity was typically 2% from the measured one, and at worst 35% too low."}, "notes": ["Those differ slightly, which adds to the error of any difference between the runs, and can by itself fail a check.", "The indices and the reflectance, at normal incidence, hold well below the gap and above the vibrations, and the polarisability is by Clausius and Mossotti's relation. A single permittivity is a mean over directions, and the single index and the reflectance follow from the mean electronic permittivity. The principal indices are listed lowest first, and the birefringence is their spread.", "Tensors have x along a and y in the plane of a and b, and a Born tensor is that of the atom at its site's listed position, with a row for each direction of the field. An element's sites are numbered in the structure's order.", "The structure's stability wasn't tested in HSE06.", "The remaining notes are on the crystal's structure and ground state.", "Without spin–orbit coupling, the gap in r²SCAN+rVV10 of a compound of Pb, Bi or Po can be far wider than the real one, as it is in PbTe and Bi₂Te₃.", "With spin–orbit coupling a gap in r²SCAN+rVV10 is usually too narrow, so it needn't be nearer the real one than the gap without."], "caution": "Some of these results are doubtful; see the notes after them.", "values": {"electronic_permittivity": 18.7, "refractive_index": 4.33, "principal_refractive_indices": [4.205, 4.205, 4.558], "birefringence": 0.353, "reflectance_below_the_gap": 0.39, "electronic_polarisability_Å3_per_formula_unit": 27.9, "electronic_permittivity_tensor": [[17.7, 0, 0], [0, 17.7, 0], [0, 0, 20.8]], "born_charges_e": [{"site": "Pb", "mean": 3.71, "tensor": [[3.0, 0, 0], [0, 3.0, 0], [0, 0, 5.13]]}, {"site": "Sn", "mean": 3.95, "tensor": [[4.36, 0, 0], [0, 4.36, 0], [0, 0, 3.13]]}, {"site": "Te1", "mean": -3.51, "tensor": [[-3.44, 0, 0], [0, -3.44, 0], [0, 0, -3.66]]}, {"site": "Te2", "mean": -4.15, "tensor": [[-3.92, 0, 0], [0, -3.92, 0], [0, 0, -4.6]]}]}, "measured": ["Measured on Pb0.50Sn0.50Te (alloy, NaCl type, Fm-3m): electronic permittivity 39.3 (4.5e+20 carriers per cm³, 300 K, p-type, Drude fit, infrared reflectivity).", "Measured on Pb0.50Sn0.50Te (alloy, Fm-3m): electronic permittivity 39.3 (4.5e+20 carriers per cm³, 300 K, p-type, infrared reflectivity).", "Measured on Pb0.50Sn0.50Te (alloy, NaCl type, Fm-3m): electronic permittivity 35.3 (4.5e+20 carriers per cm³, 77 K, p-type, Drude fit, infrared reflectivity)."], "structure": {"cell": {"a": 4.42, "c": 24.235}, "sites": [["Pb", "3a", 0, 0, 0], ["Sn", "3a", 0, 0, 0.172], ["Te", "3a", 0, 0, 0.5937], ["Te", "3a", 0, 0, 0.7713]], "relaxed_in": "r²SCAN+rVV10", "starting_structure": "a calculated one from the Alexandria database"}, "ground_state": {"method": "r²SCAN+rVV10", "program": "dft", "energy_above_hull_meV_per_atom": 58, "magnetic_order": "none"}, "notes_on_the_results": {"notes": ["Where the gap without exact exchange is narrow or closed, as it is here, HSE06's electronic permittivity can be far off. In our test on PbS, as HSE06 relaxed it, it was 24% too low.", "Spin–orbit coupling closes the gap in r²SCAN+rVV10, so these values, which leave it out, may be far off.", "The remaining notes are on the crystal's structure and ground state.", "Another structure of this formula, one from the Materials Project in space group R-3m, lies 53 meV per atom below the crystal."]}, "run_times": {"this_property": ["HSE06 single point (4 atoms, 64 k-points): 12 s on 16 vCPUs (AMD EPYC).", "HSE06 DFPT permittivity and Born charges with their ground state (4 atoms, 64 k-points): 4.7 min on 16 vCPUs (AMD EPYC).", "HSE06 DFPT permittivity and Born charges with their ground state (4 atoms, 256 k-points, 256-point k-mesh for the field's response in a reduced basis, 2,048-point k-mesh for the sum of the electric susceptibility, 3×3×3 k-mesh for the exact exchange in that response): 23 min on 32 vCPUs (Intel Xeon).", "r²SCAN DFPT permittivity and Born charges with their ground state (4 atoms, 64 k-points): 58 s on 4 vCPUs (AMD EPYC).", "r²SCAN DFPT permittivity and Born charges with their ground state (4 atoms, 196 k-points, 784-point k-mesh for the density and further k-points of its own for the field's response): 97 s on 4 vCPUs (AMD EPYC).", "Together these used 14 vCPU-hours."]}}